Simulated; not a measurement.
{"formula": "Pu2HCl8", "space_group": "P-1", "property": "relaxed structure and formation energy", "method": {"name": "r²SCAN+U (U = 1 eV on Pu)", "program": "dft", "known_error": "On 18 oxides and halides of Np and Pu in our tests, each left out of the fit of its elements' energies, it missed measured formation enthalpies by 0.04 eV per atom on average, but, partly against estimated enthalpies, it put some halides 0.05 to 0.27 too low."}, "notes": ["A learned potential took the relaxation's first steps, and DFT finished it. No distortion of lower symmetry was looked for, except any that an order of spins or orbitals brings, so the crystal may be unstable against one.", "The values with spin–orbit coupling rest on a further run, with no atom moved and the spins started along c. All the others leave it out.", "The hull is built from a list of measured and predicted phases of these elements, in the same method. Most of those were relaxed by a learned potential and then loosely by DFT, which in a few left the potential's cell as it was.", "The energies of the metals with a U, and of O₂, F₂ and Cl₂, each have a shift that is fitted to measured formation enthalpies.", "The density takes Pu's mass number as 244.", "A label such as Cl1 counts that element's sites, in the structure's order.", "The formation energy is relative to Pu's fitted energy, H₂ molecules and Cl₂'s fitted energy.", "Our list of phases has no other structure of this formula, so none was compared.", "The moments on plutonium are the spins alone, without the orbital moment, which opposes the spin and is usually as large or larger. The real moments on plutonium, and their order, may be quite different, or they may vanish.", "Plutonium has no stable isotope, so this crystal is radioactive.", "The formation energy isn't corrected for spin–orbit coupling.", "In our tests on NpO₂ and PuO₂, the gap in r²SCAN+U was 0.9 to 1.4 eV too narrow (against the measured gaps in McCleskey et al., J. Appl. Phys. 113, 013515, 2013).", "r²SCAN+U can choose the wrong magnetic order, or give one to a crystal that really has none."], "caution": "Some of these results are doubtful; see the notes after them.", "structure": {"cell": {"a": 6.958, "b": 7.124, "c": 7.294, "alpha": 69.49, "beta": 68.14, "gamma": 68.17}, "sites": [["Pu", "2i", 0.3089, 0.2945, 0.5639], ["H", "1a", 0, 0, 0], ["Cl", "2i", 0.0836, 0.4746, 0.2685], ["Cl", "2i", 0.2221, 0.0378, 0.9503], ["Cl", "2i", 0.2812, 0.967, 0.4748], ["Cl", "2i", 0.4571, 0.462, 0.7507]], "relaxed_in": "r²SCAN+U (U = 1 eV on Pu)", "before_relaxation": {"source": "a calculated one from the Alexandria database", "space_group": "C2/m", "cell": {"a": 11.142, "b": 8.36, "c": 7.497, "beta": 107.8}, "sites": [["Pu", "4i", 0.3021, 0, 0.4333], ["H", "2a", 0, 0, 0], ["Cl", "4i", 0.1464, 0, 0.073], ["Cl", "4i", 0.4935, 0, 0.2675], ["Cl", "8j", 0.1729, 0.186, 0.6275]]}}, "values": {"formation_energy_eV_per_atom": -1.894, "energy_above_hull_meV_per_atom": 26, "band_gap_eV": 0.24, "gap_is_direct": false, "least_direct_gap_eV": 0.29, "density_g_per_cm3": 4.25, "volume_Å3_per_atom": 27.45, "magnetic_order": "ferromagnetic", "kind_of_order_is_decided_in_this_method": false, "net_moment_μB_per_formula_unit": 9.0, "band_gap_with_spin_orbit_eV": 0.22, "dimensions_of_bonding": 3, "is_polar": false, "nearest_neighbours_Å": {"H–Cl": 1.55, "Pu–Cl": 2.69}, "neighbours": {"Pu": "7 Cl at 2.69 to 2.80 Å", "H": "2 Cl at 1.55 Å (180° apart)", "Cl1": "2 Pu at 2.69 and 2.80 Å (108° apart)", "Cl2": "1 H at 1.55 Å and 1 Pu at 2.76 Å", "Cl3": "2 Pu at 2.72 and 2.74 Å (103° apart)", "Cl4": "2 Pu at 2.73 Å (104° apart)"}, "lowest_mixture_of_other_formulas": [{"formula": "PuCl4", "space_group": "I4_1/a", "share_of_atoms": 0.455, "formation_energy_eV_per_atom": -2.027, "structure_is_by_analogy": true}, {"formula": "PuCl3", "space_group": "P6_3/m", "share_of_atoms": 0.364, "formation_energy_eV_per_atom": -2.461, "structure_is_from": "the Materials Project"}, {"formula": "HCl", "space_group": "Cmc2_1", "share_of_atoms": 0.182, "formation_energy_eV_per_atom": -0.573, "structure_is_from": "the Materials Project"}], "energy_above_that_mixture_meV_per_atom": 26}, "notes_on_the_results": {"notes": ["The crystal's relaxation moved far from the starting structure.", "The crystal's relaxation began in space group C2/m with 11 atoms in the primitive cell, and didn't keep that symmetry.", "Through its 7 Cl, Pu shares edges with 3 Pu.", "The magnetic order is undecided, since the lowest states are too close to rank with confidence.", "Occupations of the f shells' natural orbitals, out of 1 for each spin, with U = 1 eV on Pu: Pu, majority 0.99 × 4, 0.58, 0.12, 0.06 and minority 0.08, 0.05, 0.04, 0.03, 0.02 × 3. These 5f orbitals are found without spin–orbit coupling, which would mix them, so the real states are combinations of them.", "The electrons with a U may settle in several states, and this is the lowest that a search found in this cell. The orbitals with a U have less symmetry than the starting structure, and the atoms were free to follow. An order of f orbitals can distort a crystal far more here than it really does.", "The band gap is indirect, from the zone-boundary point k = (0, 0, 0.5) to the zone-boundary point k = (0.5, 0, 0). Both edges of the gap belong to the majority spin. The least direct gap within one spin lies at the zone-boundary point k = (0, 0, 0.5). Here k is in the reciprocal axes of the conventional cell.", "Spin–orbit coupling changes the gap by at most a third, and on average narrows the direct gaps by under a third of the least one, so the bands are taken not to be inverted by it."]}, "run_times": {"relaxation_and_ground_state": ["The learned potential PET-OMat, first guess at the structure, which DFT may not use (11 atoms): 8 s on 4 vCPUs (Intel Xeon).", "r²SCAN+U single point, 6 runs (11 atoms, spin-polarised): from 30 s to 2.5 min (both of those: 3×3×3 k-mesh, light settings) on 4 vCPUs (Intel Xeon), summing to 7.8 min.", "r²SCAN+U single point, 30 runs (spin-polarised): from 22 s (11 atoms, 105 k-points, light settings) to 8.5 min (22 atoms, 40 k-points, light settings) on 16 vCPUs, summing to 96 min.", "r²SCAN+U search for the lowest filling of the orbitals, 3 runs (11 atoms, spin-polarised, light settings): from 54 s (12 k-points) to 4.3 min (9 k-points) on 4 vCPUs (Intel Xeon), summing to 7.1 min.", "r²SCAN+U relaxation, 3 runs (11 atoms, spin-polarised): from 84 s (80 k-points, 4 steps) to 53 min (147 k-points, 34 steps) on 16 vCPUs, summing to 59 min.", "r²SCAN+U relaxation, with its SCF unconverged (11 atoms, 80 k-points, spin-polarised): 2.2 min on 16 vCPUs (Intel Xeon).", "r²SCAN+U single point with band energies, 3 runs (11 atoms, spin-polarised): from 45 s (48 k-points, bands at 17 k-points) to 97 s (144 k-points, bands at 247 k-points) on 16 vCPUs (Intel Xeon), summing to 3.7 min.", "r²SCAN+U+SOC single point with band energies, 2 runs (11 atoms, 48 k-points): 11 min (bands at 17 k-points) and 12 min (with a search for the band edges over many further k-points) on 16 vCPUs (Intel Xeon).", "Together these used 50 vCPU-hours."]}}